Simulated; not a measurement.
{"formula": "RbCeNiSe3", "space_group": "Cmcm", "property": "a calculation that gave no result", "of": {"calculation": "a fit to the energies of spin orders", "settings": {"transition": "Néel"}}, "method": {"name": "a fit to the energies of spin orders, for the crystal as relaxed in r²SCAN+rVV10", "program": "The DFT code for the ground state"}, "notes": ["The remaining notes are on the crystal's structure and ground state.", "r²SCAN leaves the 4f electron of trivalent Ce at the Fermi level, which can make an insulator a metal. A partly filled 4f shell has several states in r²SCAN, and a calculation can end in one that is up to 0.1 eV per atom above the lowest.", "r²SCAN's large moments can open a gap in a chalcogenide or pnictide of Fe, Co or Ni that is really a metal, as FeSe is, though a real gap may also be over twice as wide.", "r²SCAN+rVV10 can choose the wrong magnetic order, or give one to a crystal that really has none."], "caution": "The crystal's structure or ground state is in some doubt; see the notes after the results.", "structure": {"cell": {"a": 4.134, "b": 14.727, "c": 10.901}, "sites": [["Rb", "4c", 0, 0.2597, 0.25], ["Ce", "4a", 0, 0, 0], ["Ni", "4c", 0, 0.5361, 0.25], ["Se", "4c", 0, 0.9449, 0.25], ["Se", "8f", 0, 0.3739, 0.5663]], "relaxed_in": "r²SCAN+rVV10", "starting_structure": "a calculated one from the Alexandria database"}, "ground_state": {"method": "r²SCAN+rVV10", "program": "dft", "energy_above_hull_meV_per_atom": 53, "magnetic_order": "antiferromagnetic"}, "notes_on_the_results": {"notes": ["The calculation in r²SCAN+rVV10 gave no ordering temperature. The couplings were to be fitted to the energies of collinear orders. 14 runs were made, in cells of up to 24 atoms, of which 10 are left out, for moments that changed their sizes or directions. The k-meshes have 36 to 81 points. The order's distortion, which is averaged out of the structure, is left out of these runs too. It lowers the calculated order, so the model can understate that order's stability and its ordering temperature. That leaves too few to fix the couplings, so there are no values. Spins that turn over or change size with their order don't follow a Heisenberg model.", "The remaining notes are on the crystal's structure and ground state.", "In its magnetic order, a distortion strains the crystal by up to 0.4% and shifts atoms by up to 0.08 Å, which is averaged out in the structure that is given."]}, "run_times": {"this_calculation": ["r²SCAN+rVV10 single point, 14 runs (spin-polarised): from 18 s (12 atoms, 81 k-points) to 2.4 min (24 atoms, 36 k-points) on 16 vCPUs (Intel Xeon), summing to 12 min."]}}